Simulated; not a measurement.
{"formula": "ZnFeF4", "space_group": "Cmmm", "property": "effective masses", "method": {"name": "r²SCAN+U without spin–orbit coupling or phonons, as the bare bands' conductivity masses, averaged over each edge's carriers at 300 K", "program": "The DFT code and BoltzTraP2 26.3.1"}, "notes": ["A carrier's mass is the harmonic mean over directions.", "The distance to the next band is the least at one k-point, among the states within 0.1 eV of the edge.", "The moments are held in their order, which a real crystal may have lost at 300 K. Another order, even of nearly the same energy, can halve or double a heavy mass.", "Values are capped at 50 mₑ. A heavier mass is only rough, and the interpolation's noise can make it far too light.", "These masses can depend strongly on the U, and with the same U two codes differed by a quarter in one of our tests. Real carriers in such a crystal may hop as small polarons, which are left out.", "The remaining notes are on the crystal's structure and ground state.", "In our tests on five chlorides and bromides, the gap in r²SCAN with a U was up to 1.5 eV too narrow. We have tested no fluoride, whose gap may be several eV too narrow.", "r²SCAN+U can choose the wrong magnetic order, or give one to a crystal that really has none."], "caution": "Some of these results are doubtful; see the notes after them.", "values": {"electron_mass_mₑ": 0.49, "electron_masses_by_direction_mₑ": {"along c": 0.47, "along a": 0.48, "along b": 0.54}, "electron_density_of_states_mass_mₑ": 0.49, "effective_density_of_conduction_states_at_300_K_per_cm3": 8.6e+18, "distance_to_the_next_conduction_band_of_its_spin_eV": 1.36, "hole_mass_mₑ": 23, "hole_masses_by_direction_mₑ": {"along c": 7.5, "along a": "over 50", "along b": "over 50"}, "hole_density_of_states_mass_mₑ": 22, "effective_density_of_valence_states_at_300_K_per_cm3": 2.6e+21, "distance_to_the_next_valence_band_of_its_spin_eV": 1.72}, "structure": {"cell": {"a": 6.653, "b": 6.655, "c": 3.219}, "sites": [["Zn", "2a", 0, 0, 0], ["Fe", "2c", 0.5, 0, 0.5], ["F", "4g", 0.2972, 0, 0], ["F", "4j", 0, 0.1962, 0.5]], "relaxed_in": "r²SCAN+U (U = 2.5 eV on Fe)", "starting_structure": "a calculated one from the Alexandria database"}, "ground_state": {"method": "r²SCAN+U", "program": "dft", "energy_above_hull_meV_per_atom": 7, "magnetic_order": "antiferromagnetic"}, "notes_on_the_results": {"notes": ["Holes: 7.54 mₑ along c, 1800 along a and 81000 along b, with a harmonic mean of 22.5. Their density-of-states mass, with all bands and valleys, is 22.0 mₑ. At the edge's own wavevector, the next band of its spin lies 1.72 eV lower. Among the states within 0.1 eV of the edge, that vertical distance is no smaller.", "The magnetic cell is twice as large as the crystal's primitive cell. That folds the bands, so the next band can be the same one, brought from another wavevector."], "on_the_method": {"known_error": "We have no test on magnets or on bands as narrow as its holes', whose masses depend strongly on the functional and the U, and whose real carriers often hop as small polarons."}}, "run_times": {"this_property": ["r²SCAN+U single point with band energies, 6 runs (12 atoms, 256 k-points, spin-polarised): from 8 s (bands at 27 k-points) to 18 s (bands at 320 k-points) on 16 vCPUs (AMD EPYC), summing to 79 s.", "BoltzTraP2, band interpolation and Boltzmann transport (12 atoms, 4 bands, 221 irreducible k-points): 17 s on 4 vCPUs (AMD EPYC).", "Together these used 22 vCPU-minutes."]}}